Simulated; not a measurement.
{"formula": "CsLaO2", "space_group": "P6_3/mmc", "property": "orbital make-up of the electronic states", "method": {"name": "r²SCAN, with Löwdin's projections of the states", "program": "our DFT code", "known_error": "In our tests on 61 crystals, our DFT code and VASP agreed within 0.05 eV on a centre and 1 point on a share nine times in ten, but another choice of orbitals often changes a share by 10 to 60% of itself, and typically moves a centre by 0.1 eV, or by 0.3 for an early metal's d and 0.7 for a metal's p."}, "notes": ["Our DFT code projects the states on free atoms' orbitals, made orthogonal by Löwdin's method, and our own script averages over energy, so counts and shares are approximate.", "A shell's centre is the mean energy of the middle 80% of its filled states, over all its element's atoms, and its marks are the means around their 10% and 90% points. Its count includes its share of the bonds, so a formally empty shell has one too.", "What a shell has below the lowest energy that is counted, as in the 2s bands of N, O and F, is left out, so its count can be short.", "Energies are from the valence-band top, and states are counted down to −12 eV, or −17 for Cs 5p. A shell may have gaps between its marks, so its centre is a mean and needn't be a level. Weight in a distant band can pull a mark far out, and the centre too.", "The shares of the highest filled and the lowest empty state are means over any states that are degenerate with them. Those within 0.3 eV can differ, since a flatter band nearby can outweigh that state.", "The empty d shell of Cs isn't projected on, so the other atoms' shares take in part of that weight.", "The d shell of La is wide enough to take in part of the neighbours' states, so its weight in the filled states can be too high.", "The f shell of La is empty in the free atom, so its count is mixed in from other states, and its weight in the filled states depends much on the projection.", "These states are calculated without spin–orbit coupling, which would split Cs 5p.", "The remaining notes are on the crystal's structure and ground state.", "The gap in r²SCAN is typically 20 to 30% too narrow, by our tests."], "caution": "Some of these results are doubtful; see the notes after them.", "values": {"filled_shells": {"Cs 5p": {"electrons_per_atom": 5.9, "centre_eV": -7.89, "lower_mark_eV": -8.9, "upper_mark_eV": -7.3}, "La 5d": {"electrons_per_atom": 1.2, "centre_eV": -1.32, "lower_mark_eV": -2.5, "upper_mark_eV": -0.5}, "La 4f": {"electrons_per_atom": 0.2, "centre_eV": -0.51, "lower_mark_eV": -1.4, "upper_mark_eV": -0.2}, "O 2p": {"electrons_per_atom": 4.9, "centre_eV": -0.85, "lower_mark_eV": -1.6, "upper_mark_eV": -0.2}}, "shares_within_0.3_eV_of_the_valence_band_top_percent": {"O 2p": 88, "La 4f": 3, "La 5d": 2, "the rest": 7}, "shares_within_0.3_eV_of_the_conduction_band_bottom_percent": {"La 5d": 36, "O 2p": 2, "La 4f": 1, "the rest": 61}, "shares_of_the_highest_filled_state_percent": {"O 2p": 92, "La 4f": 3, "the rest": 5}, "shares_of_the_lowest_empty_state_percent": {"La 5d": 37, "O 2p": 1, "the rest": 61}}, "structure": {"cell": {"a": 3.768, "c": 13.761}, "sites": [["Cs", "2c", "1/3", "2/3", 0.25], ["La", "2a", 0, 0, 0], ["O", "4f", "1/3", "2/3", 0.5856]], "relaxed_in": "r²SCAN", "starting_structure": "a calculated one from the Materials Project"}, "ground_state": {"method": "r²SCAN", "program": "our DFT code", "energy_above_hull_meV_per_atom": 0, "magnetic_order": "none"}, "notes_on_the_results": {"notes": ["The highest energy at which Cs 5p holds most of the states is −7.00 eV, and the next band begins 4.90 eV above that.", "The rest of the states lies in shells that aren't named, such as most elements' outer s, or in no orbital, as between the atoms. At the conduction-band bottom it is so large that the named shells are a poor description. Most metals' empty p shells aren't projected on, so their neighbours' counts and shares take in part of that weight."]}, "run_times": {"this_property": ["Our DFT code, r²SCAN single point with density of states (8 atoms, 192 k-points, 1,156-point k-mesh for the density of states): 9 s on 16 vCPUs (Intel Xeon)."]}}